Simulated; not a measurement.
{"formula": "Ba3Au3Al", "space_group": "C2/m", "property": "relaxed structure and formation energy", "method": {"name": "r²SCAN", "program": "dft", "known_error": "On alloys and other crystals with few anions or none in our tests, it missed measured formation enthalpies by 0.05 eV per atom and volumes by 1.5% on average. Its competing phases and elements may have used any of our builds. Put on one zero, their energies agreed within 0.13 meV per atom in nine of ten, but about one magnetic run in fifty ended in another state."}, "notes": ["A learned potential took the relaxation's first steps, and DFT finished it. No distortion of lower symmetry was looked for, except any that an order of spins or orbitals brings, so the crystal may be unstable against one.", "The values with spin–orbit coupling rest on a further run, with no atom moved. All the others leave it out.", "The hull is built from a list of measured and predicted phases of these elements, in the same method. Most of those were relaxed by a learned potential and then loosely by DFT, which in a few left the potential's cell as it was.", "In our tests the cohesive energies of 22 transition metals missed by 0.4 eV per atom on average, and a compound carries its elements' errors in proportion.", "The states at the Fermi level are averaged over about 0.1 eV.", "A label such as Ba1 counts that element's sites, in the structure's order.", "The formation energy is relative to bcc Ba, fcc Au and fcc Al.", "Our list of phases has no other structure of this formula, so none was compared."], "values": {"formation_energy_eV_per_atom": -0.7, "energy_above_hull_meV_per_atom": 52, "cohesive_energy_eV_per_atom": 3.55, "band_gap_eV": 0.0, "states_at_fermi_level_per_eV_per_atom": 0.63, "unenhanced_sommerfeld_coefficient_mJ_per_K2_per_mol_of_atoms": 1.48, "density_g_per_cm3": 7.78, "volume_Å3_per_atom": 31.41, "magnetic_order": "none", "formation_energy_with_spin_orbit_eV_per_atom": -0.707, "band_gap_with_spin_orbit_eV": 0.0, "states_at_fermi_level_with_spin_orbit_per_eV_per_atom": 0.63, "dimensions_of_bonding": 3, "is_polar": false, "nearest_neighbours_Å": {"Au–Al": 2.56, "Au–Au": 3.07, "Ba–Au": 3.35}, "neighbours": {"Ba1": "7 Au at 3.36 to 3.72 Å, 4 Al (2 at 3.55, 1 at 3.60 and 1 at 3.62 Å) and 3 Ba (1 at 3.76 and 2 at 4.19 Å)", "Ba2": "7 Au at 3.40 to 3.62 Å and 6 Ba at 4.05 to 4.45 Å", "Ba3": "6 Au (5 at 3.35 to 3.38 and 1 at 3.84 Å), 2 Al at 3.72 Å and 6 Ba at 4.05 to 4.43 Å", "Au1": "3 Al (2 at 2.56 and 1 at 2.65 Å) and 6 Ba at 3.35 to 3.72 Å", "Au2": "2 Au at 3.07 and 3.20 Å and 7 Ba at 3.36 to 3.62 Å", "Au3": "1 Al at 2.81 Å, 1 Au at 3.20 Å and 7 Ba at 3.36 to 3.84 Å", "Al": "4 Au (2 at 2.56, 1 at 2.65 and 1 at 2.81 Å), 6 Ba at 3.55 to 3.72 Å and 2 Al at 3.62 Å"}, "lowest_mixture_of_other_formulas": [{"formula": "BaAu", "space_group": "Pnma", "share_of_atoms": 0.571, "formation_energy_eV_per_atom": -0.789, "structure_is_from": "the Materials Project"}, {"formula": "BaAuAl", "space_group": "P2_13", "share_of_atoms": 0.429, "formation_energy_eV_per_atom": -0.702, "structure_is_from": "OQMD"}], "energy_above_that_mixture_meV_per_atom": 52}, "structure": {"cell": {"a": 12.569, "b": 4.605, "c": 16.269, "beta": 110.92}, "sites": [["Ba", "4i", 0.0152, 0, 0.3891], ["Ba", "4i", 0.0964, 0, 0.9195], ["Ba", "4i", 0.239, 0, 0.2318], ["Au", "4i", 0.3304, 0, 0.4523], ["Au", "4i", 0.3859, 0, 0.9228], ["Au", "4i", 0.4475, 0, 0.7483], ["Al", "4i", 0.2615, 0, 0.5884]], "relaxed_in": "r²SCAN", "before_relaxation": {"source": "a calculated one from the Alexandria database", "space_group": "C2/m", "cell": {"a": 12.571, "b": 4.645, "c": 16.434, "beta": 110.63}, "sites": [["Ba", "4i", 0.0157, 0, 0.3889], ["Ba", "4i", 0.0977, 0, 0.9195], ["Ba", "4i", 0.2411, 0, 0.2322], ["Au", "4i", 0.3312, 0, 0.4534], ["Au", "4i", 0.386, 0, 0.9225], ["Au", "4i", 0.4478, 0, 0.7494], ["Al", "4i", 0.2636, 0, 0.5908]]}}, "notes_on_the_results": {"notes": ["No lower state came from starting with parallel or opposed spins."]}, "run_times": {"relaxation_and_ground_state": ["The learned potential PET-MAD, first guess at the structure, which DFT may not use (14 atoms): 11 s on 4 vCPUs (AMD EPYC).", "r²SCAN single point (14 atoms, 25 k-points, spin-polarised): 55 s on 4 vCPUs (Intel Xeon).", "r²SCAN single point, 12 runs: from 6 s (14 atoms, 120 k-points, light settings) to 79 s (28 atoms, 60 k-points, spin-polarised, light settings) on 16 vCPUs, summing to 5.3 min.", "r²SCAN relaxation (14 atoms, 108 k-points, 5 steps): 12 s on 16 vCPUs (AMD EPYC).", "r²SCAN single point with band energies (14 atoms, 120 k-points, bands at 168 k-points): 26 s on 16 vCPUs (AMD EPYC).", "r²SCAN single point with density of states (14 atoms, 54 k-points, 432-point k-mesh for the density of states): 38 s on 16 vCPUs (Intel Xeon).", "r²SCAN+SOC single point with density of states (14 atoms, 54 k-points, 432-point k-mesh for the density of states): 86 s on 16 vCPUs (AMD EPYC).", "Together these used 2.2 vCPU-hours."]}}